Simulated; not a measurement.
{"film": "phosphosilicate glass with one P to eight Si", "gas": "Cl₂", "method": "Plane-wave PAW DFT in VASP 6.6.1, at Γ, in fixed periodic cells with one neutral molecule or atom of the gas. The learned potential PET-MAD-S 1.6, with D3, proposed the sites and paths, and chose the optimiser's steps. Any structure here was then relaxed on r²SCAN+rVV10's own forces, with a cutoff of 400 eV and VASP's standard PAW datasets for most non-metals. Those settings also gave the vibrations, and leave multiple bonds such as N₂'s about 1% too long. Energies are single points at those structures, with more accurate datasets and a cutoff of 600 eV, in r²SCAN+rVV10, rev-vdW-DF2, PBE0-D3(BJ) and r²SCAN. The last lacks long-range dispersion, and any of them may prefer another site or path than the first's. Spin is assumed to be absent. Energies have no zero-point or thermal term, unless they say so.", "cells": "The film is modelled by 5 periodic cells, with no surface, which were chosen from 12 for a low energy and a wide gap. Each was built from chosen groups, with no dangling bond, by Wooten, Winer and Weaire's bond switching on our own rough springs, at a chosen 2.2 g/cm³, so its chemistry is assumed, and a deposited film has more defects. The learned potential PET-MAD-S 1.6 then relaxed each, with or without a brief anneal, and kept whichever of 50 or more local disturbances lowered it, and r²SCAN+rVV10 relaxed it to zero stress. This case tried 5 of them, with their atoms relaxed again in VASP.", "check_against_measurements": "This case has no verdict of its own. r²SCAN+rVV10's medians, with zero-point energy, were compared with measurements by marks that were set beforehand. Plain, melt-quenched amorphous SiO₂ passes, against silica glass. For He, Ne, H₂, O₂, Ar and N₂ the barriers to diffusion are off by 0.11 eV (14%) on average, and the permeabilities, at 200 to 1,000 °C, by a factor of 5. With Kr too, the permeabilities' activation energies are off by 0.16 eV (19%). Ar's barriers are too high, and O₂'s and N₂'s too low. SiO₂ of ordinary density that was built by bond switching is too open: its permeabilities are about 30 times too high, and their activation energies just miss their mark of 25%. A looser set of four barriers to diffusion, whose real films may differ from these cells, is off by 44%, and misses its mark of 35%. He's in amorphous ZrSiO₄ is within 1%, and water's is too low by under 10% in SiO₂ and by about a quarter in porous SiCOH, but H₂'s in hydrogenated carbon is six times too high. Against membranes that probably have pores or defects, with no mark, the activation energies of He and H₂ in SiC:H are six to eight times too high, and in the most methylated SiCOH, He's is about 20% too high and CO₂'s a third of the measured one. So a deposited film may pass a gas far more easily than these cells do.", "known_errors": "These are of the barrier to permeation in r²SCAN+rVV10, with percentages of the values' mean size. A case's cells scatter by 0.42 eV (37%) on average, as a standard deviation, so a median of five is itself rough. In cells of 22 films, nearly all of light elements, eight k-points or single points in a second code (our DFT code) each moved it by under 0.01 eV (under 1%) on average. Relaxing at the final settings moved it by 0.02 eV (1%), mostly through one cell that fell by a fifth. In the learned potential, eight copies of the cell with one molecule lowered it by 0.04 eV (3%) on average, and by up to 0.12 eV, in the 20 that converged. A harder search from another seed gave the same value, to 0.03 eV, in 24 of 28 cells, a lower one in two, a higher one in one, and no path in one. ", "film_alone": {"atoms_in_a_cell": {"Si": 32, "P": 4, "O": 74}, "density_g_per_cm3": 2.31, "median_gap_at_Γ_eV": {"r²SCAN+rVV10": 5.77, "rev-vdW-DF2": 5.05, "PBE0-D3(BJ)": 7.79, "r²SCAN": 5.9}}, "definitions": "A cell's path is the lowest that was found on which the gas can go on without end, in any one direction, through the periodic film. A window is a narrow place between two voids, and a top is a maximum of the energy along a path. The barrier to permeation is the highest top's energy minus the free gas's, and is negative where the whole path lies below that. The barrier to diffusion is that top's energy minus the cell's lowest site's, for a gas that has come to equilibrium among the sites. The gas has to stay whole, with no new covalent bond, though it may bind to a metal's ion, and H₂O, NH₃, HF and H₂ to any cation. Nothing here includes pinholes, cracks, grain boundaries, pores wider than a cell or transport after a reaction, any of which can carry far more in a real film. The potential searched the windows, dropping any hop in which the gas reacts, and it alone shows that a path joins up. DFT converged those of its tops that could be the highest, and their rivals, and then relaxed to both sides of the highest. A ring is a loop of the film's bonds at that top. The gas is followed in straight lines from the top to the minima on both sides, and may cross the smallest ring well before or after the top, which counts only if that ring is still whole. A larger ring is also named if one was found around the gas at the top. A top's lowest vibration is taken for the one along the path, and is left out. The gas's vibrations are harmonic, with the film held. One whose force constant is negative or under 0.05 eV/Å² is listed as soft, and is raised to that wherever it's used. The film's strain energy is that of its atoms as they stand, with the gas taken away, minus the relaxed film's. Two of the film's atoms count as bonded up to 0.33 Å beyond their covalent radii's sum, but not a metal to a metal, Si or Ge, nor two cations that only share an edge. A bond is listed as broken or made only if their distance also changes by more than 0.5 Å.", "cells_with_a_value": 5, "doubts": ["Some of these results are doubtful; see the notes after them."], "median_barrier_to_permeation_eV": {"r²SCAN+rVV10": 1.45, "rev-vdW-DF2": 1.4, "PBE0-D3(BJ)": 1.5, "r²SCAN": 1.94}, "methods_with_dispersion_agree_on_that": {"on_the_sign": true, "spread_eV": 0.1, "as_a_percent_of_r²SCAN+rVV10's": 7}, "median_barrier_to_diffusion_eV": {"r²SCAN+rVV10": 1.61, "rev-vdW-DF2": 1.69, "PBE0-D3(BJ)": 1.59, "r²SCAN": 1.65}, "r²SCAN+rVV10's_medians_with_the_gas's_zero-point_energy_eV": {"permeation": 1.5, "diffusion": 1.62}, "rough_permeability": {"about": "By transition-state theory at each cell's highest top alone: (kT/h) × (q_top/q_gas) × exp(−E/kT) × L²/(3V) ÷ RT. E is the barrier to permeation with no zero-point energy, L the path's repeat and V the cell's volume. q_top is the partition function of the gas's vibrations there, less the lowest, and q_gas the free ideal gas's in a unit volume, both from the bottoms of their wells. Every method takes r²SCAN+rVV10's vibrations. For a dilute gas, the flux through a film is this times the difference in pressure, divided by the thickness. It leaves out other paths and tops, tunnelling, the film's own motion and any change in the film on heating. It's therefore uncertain by a power of ten at best, and by many where the barrier is high, the film is cold or the cells differ.", "median_log10_of_mol_per_m_s_Pa": {"25 °C": {"r²SCAN+rVV10": -41.5, "rev-vdW-DF2": -40.6, "PBE0-D3(BJ)": -42.7, "r²SCAN": -50.2}, "200 °C": {"r²SCAN+rVV10": -32.1, "rev-vdW-DF2": -31.5, "PBE0-D3(BJ)": -33.0, "r²SCAN": -37.5}, "400 °C": {"r²SCAN+rVV10": -27.2, "rev-vdW-DF2": -26.8, "PBE0-D3(BJ)": -28.0, "r²SCAN": -31.1}, "900 °C": {"r²SCAN+rVV10": -22.2, "rev-vdW-DF2": -22.0, "PBE0-D3(BJ)": -22.9, "r²SCAN": -24.4}}, "r²SCAN+rVV10's_in_each_cell": {"25 °C": [-41.5, -35.7, -45.5, -41.9, -36.2], "200 °C": [-32.1, -28.5, -34.7, -32.5, -28.8], "400 °C": [-27.2, -24.7, -29.2, -27.7, -24.9], "900 °C": [-22.2, -20.8, -23.5, -22.7, -20.9]}}, "by_cell": {"cell 1": {"search": "The potential tried 71 windows and relaxed 29 hops among 41 sites, in 21,955 force calls. The path repeats after 16.5 Å. DFT was run at 2 of its 6 tops, and at 0 of rival paths.", "highest_top": {"energy_above_the_free_gas_eV": {"r²SCAN+rVV10": 1.45, "rev-vdW-DF2": 1.4, "PBE0-D3(BJ)": 1.62, "r²SCAN": 1.97}, "r²SCAN+rVV10": {"it_is": "a converged saddle", "zero-point_energy_above_the_free_gas's_eV": 0.04, "gas's_wavenumbers_per_cm": [110, 170, 180, 250, 520], "gas's_bonds_Å": [1.994], "nearest_contacts_Å": "Cl···O 2.64, Cl···O 2.81, Cl···O 2.84, Cl···O 2.89, Cl···O 2.92, Cl···O 3.00", "gas's_Bader_charge": 0.0, "from_its_centre_to_the_untouched_film's_nearest_atom_Å": 1.74, "film's_largest_move_Å": "O 1.01", "film's_strain_energy_eV": 1.17, "film's_bonds_changed": "none", "gas's_atoms_from_its_centre_Å": "Cl -0.25 0.81 -0.52; Cl 0.25 -0.81 0.52", "film's_atoms_within_4_Å_of_that_centre": "O 2.55 0.34 -0.04; O -2.57 -1.14 0.48; O 1.31 2.11 1.58; O 1.75 -1.09 -2.27; O -1.06 -2.56 -1.38; O -1.27 -0.28 2.82; Si -2.40 -1.70 -1.02; Si 2.77 -0.04 -1.58; Si -2.59 -0.32 1.89; Si 2.71 1.43 1.12; O -2.49 -0.47 -2.08; O -3.00 1.20 1.52; O 2.57 1.34 -2.40; O -1.13 -2.92 2.24; O 1.28 -0.56 3.62; O -0.01 3.75 -1.10"}}, "barrier_to_diffusion_eV": {"r²SCAN+rVV10": 1.87, "rev-vdW-DF2": 1.72, "PBE0-D3(BJ)": 1.99, "r²SCAN": 1.94}, "the_step_across_that_top_in_r²SCAN+rVV10": {"gas's_move_Å": 2.0, "film's_largest_move_Å": 0.6, "smallest_ring_found_that_the_gas_passes_through": "Si₉O₉", "top_above_the_minima_on_its_two_sides,_at_the_relaxations'_settings_eV": [0.41, 0.05]}}, "cell 2": {"search": "The potential tried 71 windows and relaxed 45 hops among 38 sites, in 29,899 force calls. The path repeats after 11.4 Å. DFT was run at 2 of its 12 tops, and at 3 of rival paths. It found a dip beside the highest, and so searched on beyond that.", "highest_top": {"energy_above_the_free_gas_eV": {"r²SCAN+rVV10": 1.11, "rev-vdW-DF2": 1.27, "PBE0-D3(BJ)": 1.14, "r²SCAN": 1.56}, "r²SCAN+rVV10": {"it_is": "the highest of a few structures that were relaxed across the path, as no saddle converged near the proposed one", "zero-point_energy_above_the_free_gas's_eV": 0.04, "gas's_wavenumbers_per_cm": [80, 140, 190, 220, 540], "gas's_bonds_Å": [1.98], "nearest_contacts_Å": "Cl···O 2.73, Cl···O 2.85, Cl···O 2.91, Cl···O 2.91, Cl···O 2.94, Cl···O 3.14", "gas's_Bader_charge": 0.03, "from_its_centre_to_the_untouched_film's_nearest_atom_Å": 2.1, "film's_largest_move_Å": "O 0.71", "film's_strain_energy_eV": 0.86, "film's_bonds_changed": "none", "gas's_atoms_from_its_centre_Å": "Cl 0.74 0.49 0.45; Cl -0.74 -0.49 -0.45", "film's_atoms_within_4_Å_of_that_centre": "O 1.34 -2.18 0.39; O -0.80 2.30 -1.12; O -1.93 -0.97 2.16; O -2.20 1.59 1.73; O -0.39 0.44 -3.18; Si -0.64 1.99 -2.70; Si 1.12 -2.60 1.93; O -0.17 3.06 1.53; Si -0.28 3.43 -0.05; O 1.36 -1.35 2.91; Si 2.42 -2.39 -0.78; Si -2.99 0.20 1.87; O 3.28 -1.02 -1.04; Si -1.15 2.42 2.64; O -0.38 -3.13 2.12; O 1.63 -2.85 -2.10; Si -1.85 -2.55 2.39; O -3.94 -0.19 0.59"}}, "barrier_to_diffusion_eV": {"r²SCAN+rVV10": 1.61, "rev-vdW-DF2": 1.69, "PBE0-D3(BJ)": 1.58, "r²SCAN": 1.65}}, "cell 3": {"search": "The potential tried 72 windows and relaxed 70 hops among 51 sites, in 50,070 force calls. The path repeats after 11.5 Å. DFT was run at 6 of its 10 tops, and at 6 of rival paths.", "highest_top": {"energy_above_the_free_gas_eV": {"r²SCAN+rVV10": 1.67, "rev-vdW-DF2": 1.87, "PBE0-D3(BJ)": 1.78, "r²SCAN": 2.19}, "r²SCAN+rVV10": {"it_is": "a converged saddle", "zero-point_energy_above_the_free_gas's_eV": 0.04, "gas's_wavenumbers_per_cm": [110, 180, 200, 220, 550], "gas's_bonds_Å": [1.969], "nearest_contacts_Å": "Cl···O 2.73, Cl···O 2.83, Cl···O 2.84, Cl···O 2.85, Cl···O 2.86, Cl···O 2.89", "gas's_Bader_charge": -0.01, "from_its_centre_to_the_untouched_film's_nearest_atom_Å": 1.71, "film's_largest_move_Å": "O 1.26", "film's_strain_energy_eV": 1.25, "film's_bonds_changed": "none", "gas's_atoms_from_its_centre_Å": "Cl 0.91 -0.23 0.30; Cl -0.91 0.23 -0.30", "film's_atoms_within_4_Å_of_that_centre": "O -0.05 -2.31 -1.20; O 0.89 2.26 -1.11; O -0.86 -1.29 2.28; O 1.57 2.36 1.40; Si 0.69 3.08 0.25; O 1.62 -0.88 -2.64; P 0.89 -2.22 -2.30; O -0.85 3.17 0.72; O -2.52 -2.26 0.53; Si 0.16 -0.70 3.36; O 1.69 -0.98 2.93; Si -1.68 -2.60 1.83; O -0.84 1.79 -3.04; Si 0.62 2.37 -2.68; O -0.10 0.86 3.56; O -3.22 -0.84 -1.72; O 3.42 0.34 1.54; O 3.43 0.71 -1.50; O -3.19 2.17 -0.28; Si -3.63 -1.40 -0.24; Si 3.13 1.94 1.46; Si 2.69 0.33 -2.92"}}, "barrier_to_diffusion_eV": {"r²SCAN+rVV10": 2.31, "rev-vdW-DF2": 2.43, "PBE0-D3(BJ)": 2.34, "r²SCAN": 2.36}, "the_step_across_that_top_in_r²SCAN+rVV10": {"gas's_move_Å": 0.7, "film's_largest_move_Å": 2.5, "top_above_the_minima_on_its_two_sides,_at_the_relaxations'_settings_eV": [0.56, 0.41]}}, "cell 4": {"search": "The potential tried 71 windows and relaxed 49 hops among 44 sites, in 30,060 force calls. The path repeats after 11.9 Å. DFT was run at 2 of its 9 tops, and at 0 of rival paths.", "highest_top": {"energy_above_the_free_gas_eV": {"r²SCAN+rVV10": 1.45, "rev-vdW-DF2": 1.65, "PBE0-D3(BJ)": 1.5, "r²SCAN": 1.94}, "r²SCAN+rVV10": {"it_is": "a converged saddle", "zero-point_energy_above_the_free_gas's_eV": 0.05, "gas's_wavenumbers_per_cm": [140, 170, 220, 240, 530], "gas's_bonds_Å": [1.983], "nearest_contacts_Å": "Cl···O 2.76, Cl···O 2.77, Cl···O 2.86, Cl···O 2.86, Cl···O 2.87, Cl···O 2.97", "gas's_Bader_charge": 0.0, "from_its_centre_to_the_untouched_film's_nearest_atom_Å": 1.9, "film's_largest_move_Å": "O 0.77", "film's_strain_energy_eV": 0.88, "film's_bonds_changed": "none", "gas's_atoms_from_its_centre_Å": "Cl -0.46 0.64 0.60; Cl 0.46 -0.64 -0.60", "film's_atoms_within_4_Å_of_that_centre": "O 2.01 -0.02 1.67; O 2.03 1.76 -0.25; O -0.12 -1.92 1.89; O -0.31 1.61 -2.38; Si 1.42 -1.47 2.17; P 2.63 1.20 0.96; Si -1.70 0.79 -2.41; O -1.40 -0.77 -2.63; O -2.68 1.00 -1.16; O -3.30 -0.54 1.00; Si -3.48 0.88 0.24; O 2.33 -2.56 1.39; O -1.58 -3.14 -1.44; Si -2.27 -2.08 -2.40; O -3.09 2.10 1.25; O 0.51 -3.93 0.02; O -1.70 3.60 -0.29"}}, "barrier_to_diffusion_eV": {"r²SCAN+rVV10": 1.54, "rev-vdW-DF2": 1.56, "PBE0-D3(BJ)": 1.49, "r²SCAN": 1.54}, "the_step_across_that_top_in_r²SCAN+rVV10": {"gas's_move_Å": 3.8, "film's_largest_move_Å": 0.7, "smallest_ring_found_that_the_gas_passes_through": "Si₉PO₁₀", "top_above_the_minima_on_its_two_sides,_at_the_relaxations'_settings_eV": [1.56, 0.25]}}, "cell 5": {"search": "The potential tried 71 windows and relaxed 70 hops among 49 sites, in 40,317 force calls. The path repeats after 11.6 Å. DFT was run at 2 of its 7 tops, and at 0 of rival paths.", "highest_top": {"energy_above_the_free_gas_eV": {"r²SCAN+rVV10": 1.13, "rev-vdW-DF2": 1.21, "PBE0-D3(BJ)": 1.21, "r²SCAN": 1.63}, "r²SCAN+rVV10": {"it_is": "a converged saddle", "zero-point_energy_above_the_free_gas's_eV": 0.04, "gas's_wavenumbers_per_cm": [100, 130, 160, 220, 550], "gas's_bonds_Å": [1.976], "nearest_contacts_Å": "Cl···O 2.72, Cl···O 2.81, Cl···O 2.88, Cl···O 2.90, Cl···O 2.93, Cl···O 2.96", "gas's_Bader_charge": 0.0, "from_its_centre_to_the_untouched_film's_nearest_atom_Å": 2.17, "film's_largest_move_Å": "O 1.14", "film's_strain_energy_eV": 0.95, "film's_bonds_changed": "none", "gas's_atoms_from_its_centre_Å": "Cl 0.71 0.45 0.52; Cl -0.71 -0.45 -0.52", "film's_atoms_within_4_Å_of_that_centre": "O -2.14 0.58 1.78; O 1.08 -2.70 0.20; O -2.06 2.09 -0.54; O 1.00 -1.84 -2.26; O 2.63 0.27 -1.68; Si -2.22 2.03 1.08; Si -1.68 -0.61 2.79; O -0.19 -0.32 3.33; O -2.03 0.67 -2.62; O -1.59 -2.09 2.15; Si 0.74 -3.11 -1.32; O -1.01 2.98 1.63; O 1.96 -1.68 2.48; Si 2.15 -0.83 -2.78; P -2.49 1.90 -2.02; Si 1.59 -3.02 1.68; Si 1.40 -0.61 3.52; O 3.08 2.34 0.11; O 2.22 0.73 3.22; O -0.77 -3.65 -1.42; Si 3.36 1.68 -1.36"}}, "barrier_to_diffusion_eV": {"r²SCAN+rVV10": 1.57, "rev-vdW-DF2": 1.56, "PBE0-D3(BJ)": 1.59, "r²SCAN": 1.62}, "the_step_across_that_top_in_r²SCAN+rVV10": {"gas's_move_Å": 1.9, "film's_largest_move_Å": 1.1, "smallest_ring_found_that_the_gas_passes_through": "Si₉PO₁₀", "top_above_the_minima_on_its_two_sides,_at_the_relaxations'_settings_eV": [0.46, 0.25]}}}, "notes_on_the_results": {"doubts": ["The relaxations from the two sides of cell 2's highest top ended in about the same place, so DFT hasn't shown what it joins.", "Across cell 3's highest top the gas's centre moves only 0.7 Å, so there it only turns or shifts, and a lower path may avoid that."]}, "run_times": ["r²SCAN+rVV10 relaxation and vibrations of the free gas, in VASP (2 atoms): 328 s on 16 vCPUs (AMD EPYC).", "single points in r²SCAN+rVV10, then rev-vdW-DF2, then r²SCAN, then PBE0-D3(BJ), in VASP, 16 runs (2 to 112 atoms): 321 to 1,790 s each on 16 vCPUs (AMD EPYC, Intel Xeon).", "r²SCAN+rVV10 relaxation of the film alone, in VASP, 11 runs (110 atoms): 235 to 1,860 s each on 16 vCPUs (AMD EPYC, Intel Xeon).", "the search for sites and paths with the learned potential PET-MAD-S 1.6, 5 runs (112 atoms): 3,716 to 9,212 s each on 16 vCPUs (AMD EPYC).", "r²SCAN+rVV10 relaxation of the gas at a site, in VASP, 13 runs (112 atoms): 134 to 305 s each on 16 vCPUs (AMD EPYC, Intel Xeon).", "r²SCAN+rVV10 search for the saddle at a top, in VASP, 24 runs (112 atoms): 307 to 1,822 s each on 16 vCPUs (AMD EPYC, Intel Xeon).", "r²SCAN+rVV10 relaxations from both sides of the highest top, in VASP, 5 runs (112 atoms): 858 to 1,784 s each on 16 vCPUs (AMD EPYC, Intel Xeon).", "single points in r²SCAN+rVV10, in VASP, 10 runs (110 atoms): 215 to 363 s each on 16 vCPUs (AMD EPYC, Intel Xeon).", "r²SCAN+rVV10 vibrations of the gas in the held film, in VASP, 10 runs (112 atoms): 523 to 1,129 s each on 16 vCPUs (AMD EPYC, Intel Xeon)."]}